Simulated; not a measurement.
{"material": "amorphous SiO₂/largely crystalline HfO₂ with an oxide layer of 75% Dy and 25% Ti", "family": "dipole layers between amorphous silica and largely crystalline hafnia", "design": {"dopant": "Dy", "codopant": "Ti", "share": 25}, "added_cations_1e14_per_cm2": {"Dy": 5.44, "Ti": 1.81}, "method": "Learned potentials made this structure. NEP89 quenched the two films, and PET-MAD relaxed them, and then, with every mass set to 25 u, melted the middle of the stack at 5000 K, held it at 3200 K for 4.5 ps, cooled it to 1400 K in 9 ps and then to 100 K, and relaxed it. r²SCAN in our DFT code at 500 eV (PAW, Γ point, dipole correction) then relaxed it for up to 12 steps, towards 0.12 eV/Å. Atoms tagged 0 stayed where the potentials put them, and those tagged 2 moved as one body. The undoped stacks' and crystalline oxides' values were calculated beforehand in our DFT code, with the same PAW files. A threshold shift is the vacuum step of a blank, which is the same stack with a layer of HfO₂, less this stack's. The learned potential is poor for open 4f shells, so it melted Y in place of Dy, and only the DFT relaxation tells the two apart. There Dy is trivalent, with its 4f electrons held in the core, so their levels are left out of the gap.", "check_against_measurements": "This method missed its check: for six elements, differences between mean shifts were 0.32 V off, where 0.25 was allowed and predicting no change gives 0.44. That supports a large change's direction, and not its size. The other quantities are unchecked. Measured with Dy alone, in other stacks: about −0.25 V from a 1 nm cap, of which an unknown share reached the interface (Van Elshocht et al., Journal of Vacuum Science and Technology B 27, 209, 2009). Measured with Ti alone, in other stacks: about +0.25 V for 1 nm of its oxide (Maeng et al., Applied Physics Letters 96, 082905, 2010).", "limits": "There is no silicon channel, gate metal or fixed charge, and the layer was put at the interface by hand. The potentials have no explicit long-range electrostatics. PET-MAD's energies favour large dipoles more than r²SCAN's do, so it probably exaggerates differences between layers. The slab's free faces can set its gap. The melt's height is fixed by an assumed volume for each oxide, which the added thickness mostly repeats.", "note": "This is one small glass. Its step scatters from glass to glass by 0.6 to 1.2 V, depending on the layer, so only the mean of many is a prediction. A state's shares are as our DFT code divides it among the atoms, and another division would give other shares.", "caution": "Some of these results are doubtful; see the notes after them.", "zero_of_the_shifts": "The blank only adds HfO₂ to HfO₂, which should shift nothing, yet its vacuum step lies 0.26 ± 0.05 V from that of the stack with no layer, for an unknown cause. So the zero of these shifts is unsure by about that much, and those from the blank were mostly more negative than the measured ones. This layer's mean shift is negative from the blank and positive from the stack with no layer, so the calculation doesn't show which way it moves a threshold.", "threshold_shift_of_all_cells_V": {"mean": -0.188, "standard_error": 0.069, "cells": 127, "mean_from_the_stack_with_no_layer": 0.077}, "r2SCAN": {"vacuum_step_hafnia_less_silica_eV": -2.442, "slab_gap_eV": 2.817, "highest_filled_state_shares": {"O": 0.95, "Si": 0.03, "Hf": 0.0, "Dy": 0.02, "Ti": 0.0}, "lowest_empty_state_shares": {"O": 0.25, "Si": 0.01, "Hf": 0.05, "Dy": 0.0, "Ti": 0.69}, "threshold_shift_V": 0.98, "largest_force_left_eV_per_angstrom": 0.047, "dopants": {"Dy": {"effective_coordination_number": 5.48, "oxygen_bond_angstrom": 2.264, "share_of_its_oxygens_on_Si": 0.5, "share_of_its_oxygens_on_Hf": 0.41}, "Ti": {"effective_coordination_number": 4.86, "oxygen_bond_angstrom": 1.914, "share_of_its_oxygens_on_Si": 0.1, "share_of_its_oxygens_on_Hf": 0.9}}, "Si_O_Si_bridges": 40, "oxygens_on_one_Si": 16, "O_O_bonds": 0}, "structure_from_the_learned_potentials": {"cell_angstrom": [10.5, 10.5, 29.0], "elements": "O Si O O O O O O O O O O O Si Si Si O O Si Si O O O O Si Si O Si Si O Si O Si O O O O Si O Si Si O O O Si O O O O O Si O O O O O O O Si O Si O Si O O Si Si Si Si O O O Hf O O Hf Hf O O O O O O O O O O O O Hf O O O Hf O Hf O O O O O O Hf O Hf O O Hf Hf Hf O O Hf O O O Hf Hf O O O O Hf O Hf Hf O Hf O Hf O Hf O O Hf Hf O O O Hf O O O Hf Dy Dy O Ti Dy O O O O O O Dy O O Dy O O Ti O Dy O", "tags": "011001110001000011001101111100011001001110000010100101100001111000110011111211222221112122211112112122211122112122221122112121221122211222111212111111111111111111111", "positions_angstrom": [[9.02, 7.674, 6.016], [8.668, 7.149, 11.961], [3.191, 7.378, 10.568], [6.569, 7.898, 8.625], [5.704, 0.952, 7.667], [4.496, 9.758, 10.501], [7.327, 6.27, 12.289], [2.682, 1.877, 9.43], [7.184, 9.766, 6.078], [5.627, 4.313, 5.449], [6.888, 3.154, 7.334], [3.238, 1.343, 13.516], [9.786, 10.264, 5.975], [10.114, 6.482, 6.354], [3.222, 9.884, 6.296], [6.782, 3.162, 5.706], [9.09, 6.434, 18.597], [2.819, 9.201, 12.418], [4.653, 4.762, 6.715], [9.652, 3.538, 5.99], [5.634, 6.106, 10.342], [1.3, 5.683, 10.595], [3.261, 10.345, 7.848], [5.233, 2.734, 9.687], [5.778, 6.524, 11.919], [2.524, 6.151, 9.679], [1.936, 9.777, 10.048], [2.532, 10.388, 13.508], [9.175, 4.836, 8.612], [6.327, 1.685, 5.215], [5.993, 0.391, 6.143], [7.088, 9.773, 10.401], [3.123, 8.975, 10.824], [0.166, 2.249, 5.848], [3.303, 5.57, 6.291], [8.987, 8.258, 13.052], [5.41, 5.811, 7.681], [2.508, 6.942, 6.708], [5.58, 8.141, 12.136], [7.344, 3.029, 14.973], [7.801, 8.711, 9.378], [2.224, 7.022, 8.3], [3.272, 8.268, 6.215], [9.987, 6.098, 7.946], [8.67, 9.215, 6.506], [1.891, 0.118, 5.674], [8.606, 7.719, 10.402], [4.352, 3.371, 7.552], [5.841, 0.136, 12.704], [10.084, 5.055, 5.543], [0.534, 0.724, 6.378], [9.723, 4.313, 10.032], [1.067, 7.062, 5.996], [3.455, 3.346, 11.495], [7.319, 2.037, 16.332], [8.748, 9.251, 8.128], [8.274, 3.358, 5.134], [9.363, 3.619, 7.573], [5.638, 2.512, 8.14], [8.809, 2.41, 14.487], [5.83, 9.658, 11.46], [4.762, 5.855, 13.013], [0.086, 4.878, 11.288], [4.597, 10.316, 5.575], [0.81, 0.624, 8.007], [6.348, 6.304, 8.881], [3.61, 3.17, 9.931], [3.907, 7.514, 18.088], [2.168, 0.381, 8.897], [7.698, 5.417, 8.876], [5.958, 2.724, 14.2], [3.264, 4.726, 9.355], [9.24, 1.018, 16.186], [7.198, 6.172, 20.291], [5.428, 8.227, 18.329], [2.026, 0.843, 23.433], [2.314, 10.07, 19.694], [0.262, 4.093, 20.141], [3.775, 7.242, 23.865], [3.775, 10.049, 23.806], [7.274, 10.051, 23.813], [7.277, 1.992, 23.864], [3.776, 4.8, 23.811], [2.348, 4.004, 17.919], [7.273, 3.58, 20.17], [3.716, 3.771, 20.178], [9.016, 4.846, 21.857], [0.524, 1.808, 15.745], [9.024, 7.568, 22.05], [9.025, 0.846, 23.436], [5.524, 10.094, 21.852], [4.049, 0.862, 19.624], [1.875, 7.214, 14.624], [5.561, 10.014, 19.643], [7.49, 7.322, 16.633], [2.026, 6.094, 23.438], [6.417, 0.055, 17.796], [10.182, 4.643, 15.588], [9.015, 10.095, 21.851], [7.234, 8.828, 20.224], [7.274, 4.802, 23.819], [5.525, 4.846, 21.856], [5.527, 0.845, 23.437], [2.195, 4.07, 14.679], [5.534, 4.848, 19.663], [3.869, 8.913, 20.307], [3.775, 1.99, 23.863], [0.276, 3.431, 22.338], [0.352, 3.305, 14.336], [8.778, 10.202, 19.708], [2.023, 4.842, 21.855], [1.005, 10.34, 13.992], [3.778, 8.68, 22.335], [2.026, 2.315, 22.046], [5.526, 7.567, 22.052], [2.023, 10.091, 21.85], [2.068, 5.01, 19.608], [8.892, 4.815, 19.765], [0.273, 10.05, 23.803], [0.276, 7.242, 23.863], [9.081, 1.108, 18.225], [0.292, 9.256, 19.888], [0.276, 8.679, 22.333], [8.313, 9.918, 15.526], [7.276, 3.436, 22.34], [0.015, 8.038, 17.98], [7.277, 7.244, 23.866], [3.776, 3.431, 22.337], [0.22, 9.612, 16.693], [7.238, 2.222, 18.424], [0.277, 1.991, 23.862], [9.024, 6.096, 23.441], [5.528, 2.318, 22.052], [7.172, 0.927, 20.031], [8.574, 5.535, 16.589], [5.527, 6.095, 23.441], [9.026, 2.319, 22.049], [0.274, 4.8, 23.808], [3.875, 6.274, 19.232], [3.533, 2.372, 18.272], [1.248, 6.456, 18.473], [2.026, 7.565, 22.048], [2.702, 8.746, 18.101], [7.275, 8.684, 22.337], [10.477, 8.428, 14.538], [3.972, 3.626, 13.415], [0.388, 3.727, 12.377], [7.235, 7.233, 18.782], [5.197, 0.63, 14.691], [7.426, 4.589, 15.309], [8.569, 3.888, 17.962], [5.699, 9.018, 15.367], [8.611, 8.832, 18.255], [3.74, 6.851, 16.612], [3.864, 1.546, 16.529], [4.001, 7.635, 14.459], [5.453, 3.172, 18.356], [10.149, 7.003, 16.293], [1.678, 5.675, 16.181], [3.348, 9.737, 14.815], [9.827, 6.037, 12.11], [6.999, 9.099, 16.545], [1.869, 1.035, 18.424], [2.023, 0.302, 16.308], [6.441, 5.689, 18.075]]}, "structure_after_r2SCAN": {"cell_angstrom": [10.5, 10.5, 29.0], "elements": "O Si O O O O O O O O O O O Si Si Si O O Si Si O O O O Si Si O Si Si O Si O Si O O O O Si O Si Si O O O Si O O O O O Si O O O O O O O Si O Si O Si O O Si Si Si Si O O O Hf O O Hf Hf O O O O O O O O O O O O Hf O O O Hf O Hf O O O O O O Hf O Hf O O Hf Hf Hf O O Hf O O O Hf Hf O O O O Hf O Hf Hf O Hf O Hf O Hf O O Hf Hf O O O Hf O O O Hf Dy Dy O Ti Dy O O O O O O Dy O O Dy O O Ti O Dy O", "tags": "011001110001000011001101111100011001001110000010100101100001111000110011111211222221112122211112112122211122112122221122112121221122211222111212111111111111111111111", "positions_angstrom": [[9.02, 7.674, 6.016], [8.758, 7.164, 11.909], [3.248, 7.382, 10.554], [6.569, 7.898, 8.625], [5.704, 0.952, 7.667], [4.579, 9.738, 10.378], [7.401, 6.333, 12.278], [2.69, 1.871, 9.448], [7.184, 9.766, 6.078], [5.627, 4.313, 5.449], [6.888, 3.154, 7.334], [3.433, 1.479, 13.42], [9.786, 10.264, 5.975], [10.114, 6.482, 6.354], [3.222, 9.884, 6.296], [6.782, 3.162, 5.706], [9.286, 6.647, 18.383], [3.001, 9.283, 12.358], [4.653, 4.762, 6.715], [9.652, 3.538, 5.99], [5.659, 6.103, 10.347], [1.299, 5.765, 10.551], [3.261, 10.345, 7.848], [5.236, 2.739, 9.687], [5.862, 6.571, 11.888], [2.554, 6.167, 9.66], [1.969, 9.766, 10.045], [2.734, 10.527, 13.388], [9.175, 4.836, 8.612], [6.327, 1.685, 5.215], [5.993, 0.391, 6.143], [7.175, 9.767, 10.378], [3.204, 8.984, 10.754], [0.166, 2.249, 5.848], [3.303, 5.57, 6.291], [9.116, 8.326, 12.926], [5.41, 5.811, 7.681], [2.508, 6.942, 6.708], [5.639, 8.19, 12.1], [7.55, 3.192, 14.754], [7.832, 8.684, 9.356], [2.224, 7.022, 8.3], [3.272, 8.268, 6.215], [9.987, 6.098, 7.946], [8.67, 9.215, 6.506], [1.891, 0.118, 5.674], [8.66, 7.676, 10.343], [4.352, 3.371, 7.552], [5.882, 0.211, 12.576], [10.084, 5.055, 5.543], [0.534, 0.724, 6.378], [9.733, 4.322, 10.026], [1.067, 7.062, 5.996], [3.462, 3.439, 11.466], [7.517, 2.224, 16.125], [8.748, 9.251, 8.128], [8.274, 3.358, 5.134], [9.363, 3.619, 7.573], [5.638, 2.512, 8.14], [9.02, 2.577, 14.295], [5.885, 9.692, 11.374], [4.855, 5.92, 12.984], [0.136, 4.9, 11.236], [4.597, 10.316, 5.575], [0.81, 0.624, 8.007], [6.348, 6.304, 8.881], [3.614, 3.184, 9.913], [4.102, 7.736, 17.863], [2.168, 0.381, 8.897], [7.698, 5.417, 8.876], [6.173, 2.847, 13.989], [3.266, 4.737, 9.325], [9.442, 1.173, 15.98], [7.392, 6.386, 20.058], [5.627, 8.431, 18.105], [2.224, 1.092, 23.197], [2.513, 10.288, 19.463], [0.458, 4.314, 19.919], [3.974, 7.491, 23.629], [3.973, 10.298, 23.57], [7.472, 10.3, 23.577], [7.475, 2.242, 23.628], [3.974, 5.049, 23.575], [2.536, 4.236, 17.705], [7.469, 3.8, 19.942], [3.909, 3.999, 19.955], [9.214, 5.095, 21.621], [0.723, 1.986, 15.595], [9.223, 7.817, 21.814], [9.223, 1.095, 23.2], [5.722, 10.343, 21.616], [4.243, 1.075, 19.385], [2.031, 7.407, 14.432], [5.755, 10.237, 19.401], [7.698, 7.507, 16.42], [2.224, 6.343, 23.202], [6.586, 0.271, 17.555], [10.366, 4.84, 15.422], [9.213, 10.344, 21.615], [7.423, 9.049, 19.996], [7.472, 5.051, 23.583], [5.723, 5.095, 21.62], [5.725, 1.094, 23.201], [2.372, 4.252, 14.557], [5.723, 5.059, 19.427], [4.07, 9.133, 20.075], [3.974, 2.239, 23.627], [0.475, 3.68, 22.102], [0.546, 3.467, 14.212], [8.965, 10.42, 19.473], [2.222, 5.091, 21.619], [1.2, 10.512, 13.853], [3.976, 8.929, 22.098], [2.225, 2.564, 21.81], [5.724, 7.816, 21.816], [2.221, 10.34, 21.614], [2.264, 5.244, 19.377], [9.092, 5.024, 19.527], [0.472, 10.299, 23.567], [0.475, 7.491, 23.627], [9.268, 1.315, 18.011], [0.476, 9.468, 19.663], [0.474, 8.928, 22.097], [8.476, 10.108, 15.289], [7.474, 3.685, 22.104], [0.171, 8.242, 17.761], [7.475, 7.493, 23.63], [3.975, 3.68, 22.101], [0.362, 9.838, 16.497], [7.423, 2.434, 18.19], [0.476, 2.24, 23.626], [9.223, 6.345, 23.205], [5.726, 2.567, 21.815], [7.357, 1.139, 19.796], [8.751, 5.718, 16.36], [5.725, 6.344, 23.205], [9.224, 2.568, 21.813], [0.473, 5.049, 23.572], [4.069, 6.5, 19.012], [3.712, 2.596, 18.052], [1.445, 6.7, 18.276], [2.224, 7.814, 21.812], [2.924, 8.994, 17.864], [7.474, 8.934, 22.101], [10.658, 8.606, 14.33], [4.132, 3.742, 13.341], [0.542, 3.728, 12.252], [7.422, 7.443, 18.559], [5.393, 0.787, 14.568], [7.609, 4.755, 15.094], [8.746, 4.101, 17.74], [5.885, 9.157, 15.171], [8.774, 9.046, 18.023], [3.922, 7.052, 16.405], [4.045, 1.778, 16.32], [4.168, 7.801, 14.258], [5.641, 3.388, 18.138], [10.344, 7.218, 16.085], [1.852, 5.889, 15.984], [3.539, 9.896, 14.71], [9.872, 6.01, 12.122], [7.194, 9.277, 16.32], [2.053, 1.268, 18.231], [2.211, 0.482, 16.134], [6.614, 5.904, 17.845]]}, "notes_on_the_results": {"known_limit": "Where our DFT code holds a lanthanide's 4f shell in the core, it uses pslibrary's PAW files with an added f projector. That projector was set by agreement with VASP, so a repeat in VASP isn't wholly independent. "}, "run_times": ["melt and quench of 2 cells with the learned potential PET-MAD, 64 runs (165 atoms): 1,990 to 5,839 s each on 4 vCPUs (AMD EPYC, Intel Xeon).", "r²SCAN relaxation in our DFT code, 128 runs (165 atoms): 114 to 1,464 s each on 16 vCPUs (AMD EPYC, Intel Xeon).", "HSE06 single point in our DFT code, 4 runs (165 atoms): 517 to 882 s each on 16 vCPUs (AMD EPYC)."]}